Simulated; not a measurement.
{"material": "Ag(001) on Ta₂C(0001) (anti-CdI₂ structure)", "family": "metal films on conducting carbides and nitrides", "design": {"metal": "Ag(001)", "substrate": "Ta2C(0001)"}, "interface": "Ag(001) on Ta₂C(0001) (anti-CdI₂ structure)", "metal_structure": "fcc", "model": "A clean film on a clean face, at 0 K. It is strained to a common cell with at least six of its atoms to a layer, and never to a smaller one or a multiple of that, even where the two lattices match, so it usually meets the face at many different sites. The work of adhesion is the work to part them, or twice the metal's surface energy if that is less. The contact angle follows from it by the Young–Dupré equation.", "method": "r²SCAN+rVV10 with PAW at 450 eV, in the DFT code. The learned potential PET-MAD searched for the face's reconstruction and the film's placing, and DFT relaxed the lowest that it found, with the ceramic's lower half held and the film's outer layers rigid. There is no dipole correction. Each material's crystal and surface energy, and an insulator's band edges, were calculated once beforehand, and aren't among this design's timed runs.", "check_against_measurements": {"summary": "The work of adhesion was compared with published wetting, mostly read at second hand (Samsonov 1980, Xiao 1996, Nicholas 1998, Frage 2002, and others). Nearly all is of liquid drops, whose works were divided by 0.78, the median ratio of the liquids' measured tensions to the calculated surface energies. Only six pairs on these crystals were scored, too few for a verdict. Changes between Ag, Cu, Co and Ni on TiN were 0.89 J/m² off, against 1.68 for predicting none. The one change of substrate was 2.7 J/m² off, against a single doubtful angle for Co on ZrN, so the least change is supported only for a change of metal. On TiN and TiC, Ag, Cu, Co and Sn came out 0.5 to 1.2 J/m² too high. Pairs that reacted in the laboratory or were disputed were left out, though some are allowed here, such as Co on TiC. The angle was not scored, and the height is unchecked. Those six are all on the rock salt structure. Two that were found later, Cu on Mo₂C and Ag on Ti₂SnC, were missed by 0.1 and 0.2 J/m². The second was calculated to wet fully, so its value is just twice silver's surface energy. The other structures are unchecked, as are films of Sb, Bi and compounds.", "properties": {"work of adhesion": {"bar": "missed, with an error in a change of 1.30 J/m² where at most 0.45 was allowed, on 4 independent changes where 8 were needed", "least_change_taken_as_resolved": "1.5 J/m²"}}}, "caution": "Some of these results are doubtful; see the notes after them.", "work_of_adhesion_J_per_m2": 2.59, "work_to_part_J_per_m2": 3.23, "work_to_part_before_sides_relax_J_per_m2": 3.44, "work_to_part_by_PET_MAD_J_per_m2": 2.86, "given_back_as_sides_relax_J_per_m2": {"film": 0.18, "ceramic": 0.03}, "contact_angle_degrees": 0, "metal_surface_energy_J_per_m2": 1.29, "ceramic_surface_energy_mean_of_both_faces_J_per_m2": 3.41, "first_layer_above_highest_ceramic_atom_angstrom": 2.32, "first_layer_to_nearest_ceramic_atom": {"Ag–Ta": {"least_angstrom": 2.7, "mean_angstrom": 2.79, "film_atoms": 12, "film_atoms_near_the_least": 12, "near_means_within_angstrom": 0.35}, "Ag–C": {"least_angstrom": 3.58, "mean_angstrom": 3.78, "film_atoms": 12, "film_atoms_near_the_least": 12, "near_means_within_angstrom": 0.35}}, "in_the_top_angstrom_of_a_cell_of_the_bare_face": "1 Ta", "area_angstrom2": 100.1, "film_principal_strains": [0.0369, -0.0317], "angle_as_laid_between_film_shortest_in_plane_bond_and_face_shortest_repeat_degrees": 13.9, "k_mesh": [3, 3, 1], "crystals": ["Ta₂C is indexed in P-3m1, with a = 3.103 Å, c = 4.933 Å, as DFT relaxed it. It started from the Crystallography Open Database's entry 8101059, which PET-MAD relaxed first."], "structure_relaxed_by_PET_MAD": {"cell_angstrom": [[-4.654, -8.061, 0.0], [10.86, -2.687, 0.0], [0.0, 0.0, 27.098]], "elements": ["Ta", "Ta", "Ta", "Ta", "Ta", "Ta", "Ta", "Ta", "Ta", "Ta", "Ta", "Ta", "C", "C", "C", "C", "C", "C", "C", "C", "C", "C", "C", "C", "Ta", "Ta", "Ta", "Ta", "Ta", "Ta", "Ta", "Ta", "Ta", "Ta", "Ta", "Ta", "Ta", "Ta", "Ta", "Ta", "Ta", "Ta", "Ta", "Ta", "Ta", "Ta", "Ta", "Ta", "C", "C", "C", "C", "C", "C", "C", "C", "C", "C", "C", "C", "Ta", "Ta", "Ta", "Ta", "Ta", "Ta", "Ta", "Ta", "Ta", "Ta", "Ta", "Ta", "Ag", "Ag", "Ag", "Ag", "Ag", "Ag", "Ag", "Ag", "Ag", "Ag", "Ag", "Ag", "Ag", "Ag", "Ag", "Ag", "Ag", "Ag", "Ag", "Ag", "Ag", "Ag", "Ag", "Ag", "Ag", "Ag", "Ag", "Ag", "Ag", "Ag", "Ag", "Ag", "Ag", "Ag", "Ag", "Ag", "Ag", "Ag", "Ag", "Ag", "Ag", "Ag", "Ag", "Ag", "Ag", "Ag", "Ag", "Ag"], "positions_angstrom": [[3.104, -7.166, 5.5], [0.001, -7.166, 5.5], [-3.101, -7.166, 5.5], [4.656, -4.479, 5.5], [1.553, -4.479, 5.5], [-1.55, -4.479, 5.5], [6.207, -7.166, 5.5], [6.207, -1.792, 5.5], [3.104, -1.792, 5.5], [0.001, -1.792, 5.5], [7.758, -4.479, 5.5], [4.656, -9.854, 5.5], [4.655, -8.062, 6.71], [1.552, -8.062, 6.71], [-1.551, -8.062, 6.71], [6.206, -5.375, 6.71], [3.104, -5.375, 6.71], [0.001, -5.375, 6.71], [-3.102, -5.375, 6.71], [7.758, -2.688, 6.71], [4.655, -2.688, 6.71], [1.552, -2.688, 6.71], [-1.551, -2.688, 6.71], [0.001, -0.0, 6.71], [1.551, -6.27, 7.956], [-1.551, -6.27, 7.956], [6.206, -8.957, 7.956], [3.103, -3.583, 7.956], [0.0, -3.583, 7.956], [7.757, -6.27, 7.956], [4.654, -6.27, 7.956], [0.0, -8.957, 7.956], [1.551, -0.896, 7.956], [9.308, -3.583, 7.956], [6.206, -3.583, 7.956], [3.103, -8.957, 7.956], [3.087, -7.177, 10.401], [0.0, -7.164, 10.424], [-3.082, -7.156, 10.414], [4.638, -4.482, 10.39], [1.543, -4.472, 10.409], [-1.545, -4.468, 10.405], [6.2, -7.175, 10.388], [6.197, -1.797, 10.406], [3.106, -1.781, 10.417], [0.017, -1.777, 10.406], [7.76, -4.476, 10.388], [4.659, -9.855, 10.399], [4.642, -8.08, 11.643], [1.554, -8.069, 11.67], [-1.524, -8.045, 11.692], [6.174, -5.4, 11.61], [3.084, -5.387, 11.636], [0.006, -5.364, 11.666], [7.775, -8.04, 11.655], [7.756, -2.709, 11.649], [4.657, -2.698, 11.665], [1.557, -2.672, 11.68], [9.308, -5.35, 11.654], [6.247, -10.722, 11.666], [1.544, -6.276, 12.933], [-1.538, -6.226, 12.939], [6.229, -8.912, 12.888], [3.104, -3.599, 12.879], [-0.022, -3.55, 12.889], [7.727, -6.226, 12.861], [4.609, -6.31, 12.878], [0.034, -8.981, 12.939], [1.604, -0.869, 12.929], [9.366, -3.543, 12.874], [6.212, -3.654, 12.864], [3.1, -9.015, 12.892], [3.476, -12.16, 15.239], [4.724, -9.134, 15.293], [1.343, -14.2, 15.296], [6.381, -12.584, 15.236], [7.505, -9.826, 15.284], [4.025, -15.183, 15.287], [9.241, -12.894, 15.278], [10.293, -10.193, 15.354], [6.759, -15.6, 15.315], [1.179, -10.493, 15.268], [13.072, -10.527, 15.319], [9.514, -15.932, 15.259], [2.503, -13.044, 17.59], [3.068, -10.044, 17.419], [3.983, -7.075, 17.404], [5.212, -13.708, 17.465], [5.764, -10.791, 17.413], [6.634, -7.947, 17.392], [7.99, -14.256, 17.452], [8.5, -11.351, 17.494], [9.356, -8.559, 17.53], [10.765, -14.808, 17.42], [11.234, -11.908, 17.533], [12.09, -9.116, 17.535], [4.217, -11.836, 19.56], [4.863, -8.925, 19.56], [0.856, -14.075, 19.56], [6.932, -12.508, 19.56], [7.578, -9.597, 19.56], [3.571, -14.747, 19.56], [9.647, -13.18, 19.56], [10.293, -10.268, 19.56], [6.286, -15.419, 19.56], [1.502, -11.164, 19.56], [13.008, -10.94, 19.56], [9.0, -16.091, 19.56], [2.536, -12.956, 21.598], [3.183, -10.045, 21.598], [3.829, -7.134, 21.598], [5.251, -13.627, 21.598], [5.898, -10.716, 21.598], [6.544, -7.805, 21.598], [7.966, -14.299, 21.598], [8.613, -11.388, 21.598], [9.259, -8.477, 21.598], [10.681, -14.971, 21.598], [11.328, -12.06, 21.598], [11.974, -9.149, 21.598]]}, "structure_relaxed_by_DFT": {"cell_angstrom": [[-4.654, -8.061, 0.0], [10.86, -2.687, 0.0], [0.0, 0.0, 27.098]], "elements": ["Ta", "Ta", "Ta", "Ta", "Ta", "Ta", "Ta", "Ta", "Ta", "Ta", "Ta", "Ta", "C", "C", "C", "C", "C", "C", "C", "C", "C", "C", "C", "C", "Ta", "Ta", "Ta", "Ta", "Ta", "Ta", "Ta", "Ta", "Ta", "Ta", "Ta", "Ta", "Ta", "Ta", "Ta", "Ta", "Ta", "Ta", "Ta", "Ta", "Ta", "Ta", "Ta", "Ta", "C", "C", "C", "C", "C", "C", "C", "C", "C", "C", "C", "C", "Ta", "Ta", "Ta", "Ta", "Ta", "Ta", "Ta", "Ta", "Ta", "Ta", "Ta", "Ta", "Ag", "Ag", "Ag", "Ag", "Ag", "Ag", "Ag", "Ag", "Ag", "Ag", "Ag", "Ag", "Ag", "Ag", "Ag", "Ag", "Ag", "Ag", "Ag", "Ag", "Ag", "Ag", "Ag", "Ag", "Ag", "Ag", "Ag", "Ag", "Ag", "Ag", "Ag", "Ag", "Ag", "Ag", "Ag", "Ag", "Ag", "Ag", "Ag", "Ag", "Ag", "Ag", "Ag", "Ag", "Ag", "Ag", "Ag", "Ag"], "positions_angstrom": [[3.104, -7.166, 5.5], [0.001, -7.166, 5.5], [-3.101, -7.166, 5.5], [4.656, -4.479, 5.5], [1.553, -4.479, 5.5], [-1.55, -4.479, 5.5], [6.207, -7.166, 5.5], [6.207, -1.792, 5.5], [3.104, -1.792, 5.5], [0.001, -1.792, 5.5], [7.758, -4.479, 5.5], [4.656, -9.854, 5.5], [4.655, -8.062, 6.71], [1.552, -8.062, 6.71], [-1.551, -8.062, 6.71], [6.206, -5.375, 6.71], [3.104, -5.375, 6.71], [0.001, -5.375, 6.71], [-3.102, -5.375, 6.71], [7.758, -2.688, 6.71], [4.655, -2.688, 6.71], [1.552, -2.688, 6.71], [-1.551, -2.688, 6.71], [0.001, -0.0, 6.71], [1.551, -6.27, 7.956], [-1.551, -6.27, 7.956], [6.206, -8.957, 7.956], [3.103, -3.583, 7.956], [0.0, -3.583, 7.956], [7.757, -6.27, 7.956], [4.654, -6.27, 7.956], [0.0, -8.957, 7.956], [1.551, -0.896, 7.956], [9.308, -3.583, 7.956], [6.206, -3.583, 7.956], [3.103, -8.957, 7.956], [3.082, -7.184, 10.421], [-0.002, -7.163, 10.446], [-3.084, -7.156, 10.439], [4.636, -4.487, 10.41], [1.539, -4.471, 10.431], [-1.548, -4.466, 10.426], [6.198, -7.177, 10.407], [6.196, -1.806, 10.431], [3.107, -1.784, 10.441], [0.019, -1.776, 10.43], [7.764, -4.478, 10.41], [4.658, -9.86, 10.419], [4.637, -8.077, 11.648], [1.549, -8.073, 11.676], [-1.526, -8.045, 11.698], [6.172, -5.399, 11.613], [3.084, -5.388, 11.641], [0.002, -5.362, 11.676], [7.766, -8.041, 11.661], [7.749, -2.712, 11.662], [4.654, -2.708, 11.676], [1.56, -2.681, 11.688], [9.306, -5.352, 11.663], [6.236, -10.721, 11.67], [1.55, -6.271, 12.914], [-1.538, -6.227, 12.929], [6.222, -8.925, 12.884], [3.108, -3.6, 12.883], [-0.02, -3.548, 12.889], [7.72, -6.235, 12.855], [4.613, -6.306, 12.867], [0.026, -8.974, 12.925], [1.591, -0.868, 12.916], [9.355, -3.55, 12.878], [6.208, -3.662, 12.869], [3.102, -9.006, 12.885], [3.485, -12.165, 15.228], [4.736, -9.166, 15.263], [1.343, -14.148, 15.261], [6.391, -12.562, 15.206], [7.544, -9.806, 15.248], [4.034, -15.141, 15.258], [9.269, -12.863, 15.239], [10.318, -10.189, 15.323], [6.744, -15.613, 15.274], [1.212, -10.452, 15.228], [13.078, -10.528, 15.283], [9.487, -15.963, 15.213], [2.497, -13.033, 17.547], [3.086, -10.066, 17.361], [3.965, -7.082, 17.343], [5.206, -13.694, 17.407], [5.794, -10.775, 17.363], [6.612, -7.924, 17.31], [7.984, -14.252, 17.368], [8.518, -11.356, 17.43], [9.331, -8.554, 17.459], [10.763, -14.801, 17.32], [11.251, -11.915, 17.473], [12.071, -9.114, 17.47], [4.213, -11.835, 19.467], [4.86, -8.924, 19.467], [0.852, -14.074, 19.467], [6.928, -12.507, 19.467], [7.575, -9.596, 19.467], [3.567, -14.746, 19.467], [9.643, -13.179, 19.467], [10.29, -10.268, 19.467], [6.282, -15.418, 19.467], [1.498, -11.163, 19.467], [13.004, -10.939, 19.467], [8.997, -16.09, 19.467], [2.532, -12.955, 21.505], [3.179, -10.044, 21.505], [3.825, -7.133, 21.505], [5.247, -13.626, 21.505], [5.894, -10.715, 21.505], [6.54, -7.804, 21.505], [7.962, -14.298, 21.505], [8.609, -11.387, 21.505], [9.255, -8.476, 21.505], [10.677, -14.97, 21.505], [11.324, -12.059, 21.505], [11.97, -9.148, 21.505]]}, "work_of_adhesion_is_capped": "The calculated work to part is larger than the metal's own work of cohesion, so the work of adhesion is the latter. The work to part is the interface's, and a margin of under about 0.1 J/m² doesn't settle which would break first.", "notes_on_the_results": {"warnings": ["The first layer's atoms have moved sideways against one another by 0.5 Å in rms, so that layer has turned or rearranged under the rest of the film, and the results are for that structure. In PET-MAD this placing takes 2.86 J/m² to part, against a median of 2.86 for all 16."]}, "run_times": ["search of a film's placings with PET-MAD (120 atoms): 76 s on 16 vCPUs (AMD EPYC).", "r²SCAN+rVV10 relaxation of a slab, 5 runs (48 to 120 atoms): 62 to 434 s each on 16 vCPUs (AMD EPYC)."]}